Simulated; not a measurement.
{"series": "A free film of polar orthorhombic (Pca2₁) Hf0.5Zr0.5O2 with (010) faces, 4 layers of cations thick, at its crystal's own lattice, with both faces ended alike", "what_changes": "the ending", "about": "These values are gathered from the members' own records, and the series may have further members that aren't given here. A pair of members is compared in the methods that have both. The methods disagree on it if two put it in opposite orders, each by more than any stated margin, and it's otherwise too close to tell if one is within that margin. Signs are counted likewise. A percentage is null where the mean size is within the margin. Agreement between methods doesn't show that they're right.", "quantities": [{"quantity": "the film's gap, in eV", "methods_and_checks": [{"for": ["bare"], "about": "Single points, in VASP unless another code is named, on r²SCAN+rVV10 structures that the learned potential PET-MAD searched, at 0 K with static nuclei. One-shot HSE06 is HSE06's energy and levels on r²SCAN+rVV10's orbitals, without self-consistency. The crystals' ionisation energies in HSE06, one-shot or self-consistent, against 9 from photoemission on oxides and GaN: 7% off on average (our mark is 10%), and 3 are too large in size; the changes between them are 71% off (mark 50%), and 24 of 27 go the right way. This missed our marks. A search with twice the effort, from another seed, found a lower form, by over 0.02 J/m², in 0 of 40 bare films that keep their phase. The largest gain was 0.00 J/m², or 0% of their mean surface energy. The records give the forms so found, but a film with no such start may have missed as much. One-shot gaps are wider than self-consistent ones by 10% in TiO2, 32% in CeO2, and within 5% of them in our other compounds that had both."}, {"for": ["2 × (H2O taken up) on each face"], "about": "Single points, in VASP unless another code is named, on r²SCAN+rVV10 structures that the learned potential PET-MAD searched, at 0 K with static nuclei. One-shot HSE06 is HSE06's energy and levels on r²SCAN+rVV10's orbitals, without self-consistency. The crystals' ionisation energies in HSE06, one-shot or self-consistent, against 9 from photoemission on oxides and GaN: 7% off on average (our mark is 10%), and 3 are too large in size; the changes between them are 71% off (mark 50%), and 24 of 27 go the right way. This missed our marks. A search with twice the effort, from another seed, found a lower form, by over 0.02 J/m², in 3 of 34 films with an ending or moved ions that keep their phase. The largest gain was 0.09 J/m², or 8% of their mean surface energy. The records give the forms so found, but a film with no such start may have missed as much. With hydrogen on the faces, the levels depend on which of several nearly tied arrangements is lowest. In 33 of our first 94 watered films with several forms, those within 0.1 eV of each other differed by over 0.5 eV in the vacuum's step, and by up to 1.9 eV, or 30% of an ionisation energy. One-shot gaps are wider than self-consistent ones by 10% in TiO2, 32% in CeO2, and within 5% of them in our other compounds that had both."}, {"for": ["2 × (O replaced by 2 F) on each face"], "about": "Single points, in VASP unless another code is named, on r²SCAN+rVV10 structures that the learned potential PET-MAD searched, at 0 K with static nuclei. One-shot HSE06 is HSE06's energy and levels on r²SCAN+rVV10's orbitals, without self-consistency. The crystals' ionisation energies in HSE06, one-shot or self-consistent, against 9 from photoemission on oxides and GaN: 7% off on average (our mark is 10%), and 3 are too large in size; the changes between them are 71% off (mark 50%), and 24 of 27 go the right way. This missed our marks. A search with twice the effort, from another seed, found a lower form, by over 0.02 J/m², in 3 of 34 films with an ending or moved ions that keep their phase. The largest gain was 0.09 J/m², or 8% of their mean surface energy. The records give the forms so found, but a film with no such start may have missed as much. One-shot gaps are wider than self-consistent ones by 10% in TiO2, 32% in CeO2, and within 5% of them in our other compounds that had both."}], "members": [{"member": "bare", "note": "A film that we count as having left this phase is 0.34 J/m² lower in r²SCAN+rVV10. Any faces with which it leaves its phase are passed over, so its faces needn't be those that it has at other thicknesses.", "r²SCAN+rVV10": 4.18, "one-shot HSE06": 5.34, "HSE06": 5.24}, {"member": "2 × (H2O taken up) on each face", "note": "The bare film that its change counts from is only metastable, 0.34 J/m² over one that has left the phase, in r²SCAN+rVV10.", "r²SCAN+rVV10": 4.6, "one-shot HSE06": 5.93, "HSE06": 5.79}, {"member": "2 × (O replaced by 2 F) on each face", "note": "It lies on another cut of the crystal than the one that breaks the fewest bonds, on which it ended higher or left its phase. Like films may lie on either cut, and a difference between them can be mainly due to that. The bare film that its change counts from lies on another cut of the crystal, so that change includes rearranging the film from one cut to the other. The bare film that its change counts from is only metastable, 0.34 J/m² over one that has left the phase, in r²SCAN+rVV10.", "r²SCAN+rVV10": 4.69, "one-shot HSE06": 5.96, "HSE06": 5.87}], "agreement": {"margin": 0.05, "all methods": {"on_each_member's_sign": {"agree": 3, "disagree": 0}, "on_each_pair's_order": {"agree": 2, "disagree": 0, "too_close_to_tell": 1}}, "one-shot HSE06 against r²SCAN+rVV10": {"on_each_member's_sign": {"agree": 3, "disagree": 0}, "on_each_pair's_order": {"agree": 2, "disagree": 0, "too_close_to_tell": 1}, "mean_difference": 1.25, "mean_absolute_difference_as_percent_of_the_mean_size": 27.9, "mean_absolute_difference_in_changes_between_members_as_percent_of_their_mean_size": 33.3}, "HSE06 against r²SCAN+rVV10": {"on_each_member's_sign": {"agree": 3, "disagree": 0}, "on_each_pair's_order": {"agree": 3, "disagree": 0}, "mean_difference": 1.14, "mean_absolute_difference_as_percent_of_the_mean_size": 25.5, "mean_absolute_difference_in_changes_between_members_as_percent_of_their_mean_size": 25.5}}}, {"quantity": "the crystal's ionisation energy through the film's faces, as their mean, in eV", "methods_and_checks": [{"for": ["bare"], "about": "Single points, in VASP unless another code is named, on r²SCAN+rVV10 structures that the learned potential PET-MAD searched, at 0 K with static nuclei. One-shot HSE06 is HSE06's energy and levels on r²SCAN+rVV10's orbitals, without self-consistency. The crystals' ionisation energies in HSE06, one-shot or self-consistent, against 9 from photoemission on oxides and GaN: 7% off on average (our mark is 10%), and 3 are too large in size; the changes between them are 71% off (mark 50%), and 24 of 27 go the right way. This missed our marks. A search with twice the effort, from another seed, found a lower form, by over 0.02 J/m², in 0 of 40 bare films that keep their phase. The largest gain was 0.00 J/m², or 0% of their mean surface energy. The records give the forms so found, but a film with no such start may have missed as much. One-shot gaps are wider than self-consistent ones by 10% in TiO2, 32% in CeO2, and within 5% of them in our other compounds that had both."}, {"for": ["2 × (H2O taken up) on each face"], "about": "Single points, in VASP unless another code is named, on r²SCAN+rVV10 structures that the learned potential PET-MAD searched, at 0 K with static nuclei. One-shot HSE06 is HSE06's energy and levels on r²SCAN+rVV10's orbitals, without self-consistency. The crystals' ionisation energies in HSE06, one-shot or self-consistent, against 9 from photoemission on oxides and GaN: 7% off on average (our mark is 10%), and 3 are too large in size; the changes between them are 71% off (mark 50%), and 24 of 27 go the right way. This missed our marks. A search with twice the effort, from another seed, found a lower form, by over 0.02 J/m², in 3 of 34 films with an ending or moved ions that keep their phase. The largest gain was 0.09 J/m², or 8% of their mean surface energy. The records give the forms so found, but a film with no such start may have missed as much. With hydrogen on the faces, the levels depend on which of several nearly tied arrangements is lowest. In 33 of our first 94 watered films with several forms, those within 0.1 eV of each other differed by over 0.5 eV in the vacuum's step, and by up to 1.9 eV, or 30% of an ionisation energy. One-shot gaps are wider than self-consistent ones by 10% in TiO2, 32% in CeO2, and within 5% of them in our other compounds that had both."}, {"for": ["2 × (O replaced by 2 F) on each face"], "about": "Single points, in VASP unless another code is named, on r²SCAN+rVV10 structures that the learned potential PET-MAD searched, at 0 K with static nuclei. One-shot HSE06 is HSE06's energy and levels on r²SCAN+rVV10's orbitals, without self-consistency. The crystals' ionisation energies in HSE06, one-shot or self-consistent, against 9 from photoemission on oxides and GaN: 7% off on average (our mark is 10%), and 3 are too large in size; the changes between them are 71% off (mark 50%), and 24 of 27 go the right way. This missed our marks. A search with twice the effort, from another seed, found a lower form, by over 0.02 J/m², in 3 of 34 films with an ending or moved ions that keep their phase. The largest gain was 0.09 J/m², or 8% of their mean surface energy. The records give the forms so found, but a film with no such start may have missed as much. One-shot gaps are wider than self-consistent ones by 10% in TiO2, 32% in CeO2, and within 5% of them in our other compounds that had both."}], "members": [{"member": "bare", "note": "A film that we count as having left this phase is 0.34 J/m² lower in r²SCAN+rVV10. Any faces with which it leaves its phase are passed over, so its faces needn't be those that it has at other thicknesses.", "r²SCAN+rVV10": 7.71, "one-shot HSE06": 8.46, "HSE06": 8.47}, {"member": "2 × (H2O taken up) on each face", "note": "The bare film that its change counts from is only metastable, 0.34 J/m² over one that has left the phase, in r²SCAN+rVV10.", "r²SCAN+rVV10": 7.22, "one-shot HSE06": 7.97, "HSE06": 8.01}, {"member": "2 × (O replaced by 2 F) on each face", "note": "It lies on another cut of the crystal than the one that breaks the fewest bonds, on which it ended higher or left its phase. Like films may lie on either cut, and a difference between them can be mainly due to that. The bare film that its change counts from lies on another cut of the crystal, so that change includes rearranging the film from one cut to the other. The bare film that its change counts from is only metastable, 0.34 J/m² over one that has left the phase, in r²SCAN+rVV10.", "r²SCAN+rVV10": 8.14, "one-shot HSE06": 8.89, "HSE06": 8.94}], "agreement": {"margin": 0.05, "all methods": {"on_each_member's_sign": {"agree": 3, "disagree": 0}, "on_each_pair's_order": {"agree": 3, "disagree": 0}}, "one-shot HSE06 against r²SCAN+rVV10": {"on_each_member's_sign": {"agree": 3, "disagree": 0}, "on_each_pair's_order": {"agree": 3, "disagree": 0}, "mean_difference": 0.75, "mean_absolute_difference_as_percent_of_the_mean_size": 9.8, "mean_absolute_difference_in_changes_between_members_as_percent_of_their_mean_size": 0.0}, "HSE06 against r²SCAN+rVV10": {"on_each_member's_sign": {"agree": 3, "disagree": 0}, "on_each_pair's_order": {"agree": 3, "disagree": 0}, "mean_difference": 0.783, "mean_absolute_difference_as_percent_of_the_mean_size": 10.2, "mean_absolute_difference_in_changes_between_members_as_percent_of_their_mean_size": 4.3}}}, {"quantity": "the mean surface stress, in N/m", "methods_and_checks": [{"for": ["bare"], "about": "Single points, in VASP unless another code is named, on r²SCAN+rVV10 structures that the learned potential PET-MAD searched, at 0 K with static nuclei. One-shot HSE06 is HSE06's energy and levels on r²SCAN+rVV10's orbitals, without self-consistency. It hasn't been checked against measurements. A search with twice the effort, from another seed, found a lower form, by over 0.02 J/m², in 0 of 40 bare films that keep their phase. The largest gain was 0.00 J/m², or 0% of their mean surface energy. The records give the forms so found, but a film with no such start may have missed as much."}, {"for": ["2 × (H2O taken up) on each face", "2 × (O replaced by 2 F) on each face"], "about": "Single points, in VASP unless another code is named, on r²SCAN+rVV10 structures that the learned potential PET-MAD searched, at 0 K with static nuclei. One-shot HSE06 is HSE06's energy and levels on r²SCAN+rVV10's orbitals, without self-consistency. It hasn't been checked against measurements. A search with twice the effort, from another seed, found a lower form, by over 0.02 J/m², in 3 of 34 films with an ending or moved ions that keep their phase. The largest gain was 0.09 J/m², or 8% of their mean surface energy. The records give the forms so found, but a film with no such start may have missed as much."}], "members": [{"member": "bare", "note": "A film that we count as having left this phase is 0.34 J/m² lower in r²SCAN+rVV10. Any faces with which it leaves its phase are passed over, so its faces needn't be those that it has at other thicknesses.", "r²SCAN+rVV10": -0.74}, {"member": "2 × (H2O taken up) on each face", "note": "The bare film that its change counts from is only metastable, 0.34 J/m² over one that has left the phase, in r²SCAN+rVV10.", "r²SCAN+rVV10": -1.41}, {"member": "2 × (O replaced by 2 F) on each face", "note": "It lies on another cut of the crystal than the one that breaks the fewest bonds, on which it ended higher or left its phase. Like films may lie on either cut, and a difference between them can be mainly due to that. The bare film that its change counts from lies on another cut of the crystal, so that change includes rearranging the film from one cut to the other. The bare film that its change counts from is only metastable, 0.34 J/m² over one that has left the phase, in r²SCAN+rVV10.", "r²SCAN+rVV10": 0.64}]}, {"quantity": "the polar shift in the film's middle, as a percentage of the crystal's", "methods_and_checks": [{"for": ["bare"], "about": "Single points, in VASP unless another code is named, on r²SCAN+rVV10 structures that the learned potential PET-MAD searched, at 0 K with static nuclei. One-shot HSE06 is HSE06's energy and levels on r²SCAN+rVV10's orbitals, without self-consistency. It hasn't been checked against measurements. A search with twice the effort, from another seed, found a lower form, by over 0.02 J/m², in 0 of 40 bare films that keep their phase. The largest gain was 0.00 J/m², or 0% of their mean surface energy. The records give the forms so found, but a film with no such start may have missed as much."}, {"for": ["2 × (H2O taken up) on each face"], "about": "Single points, in VASP unless another code is named, on r²SCAN+rVV10 structures that the learned potential PET-MAD searched, at 0 K with static nuclei. One-shot HSE06 is HSE06's energy and levels on r²SCAN+rVV10's orbitals, without self-consistency. It hasn't been checked against measurements. A search with twice the effort, from another seed, found a lower form, by over 0.02 J/m², in 3 of 34 films with an ending or moved ions that keep their phase. The largest gain was 0.09 J/m², or 8% of their mean surface energy. The records give the forms so found, but a film with no such start may have missed as much. With hydrogen on the faces, the levels depend on which of several nearly tied arrangements is lowest. In 33 of our first 94 watered films with several forms, those within 0.1 eV of each other differed by over 0.5 eV in the vacuum's step, and by up to 1.9 eV, or 30% of an ionisation energy."}, {"for": ["2 × (O replaced by 2 F) on each face"], "about": "Single points, in VASP unless another code is named, on r²SCAN+rVV10 structures that the learned potential PET-MAD searched, at 0 K with static nuclei. One-shot HSE06 is HSE06's energy and levels on r²SCAN+rVV10's orbitals, without self-consistency. It hasn't been checked against measurements. A search with twice the effort, from another seed, found a lower form, by over 0.02 J/m², in 3 of 34 films with an ending or moved ions that keep their phase. The largest gain was 0.09 J/m², or 8% of their mean surface energy. The records give the forms so found, but a film with no such start may have missed as much."}], "members": [{"member": "bare", "note": "A film that we count as having left this phase is 0.34 J/m² lower in r²SCAN+rVV10. Any faces with which it leaves its phase are passed over, so its faces needn't be those that it has at other thicknesses.", "r²SCAN+rVV10": 110.0}, {"member": "2 × (H2O taken up) on each face", "note": "The bare film that its change counts from is only metastable, 0.34 J/m² over one that has left the phase, in r²SCAN+rVV10.", "r²SCAN+rVV10": 106.0}, {"member": "2 × (O replaced by 2 F) on each face", "note": "It lies on another cut of the crystal than the one that breaks the fewest bonds, on which it ended higher or left its phase. Like films may lie on either cut, and a difference between them can be mainly due to that. The bare film that its change counts from lies on another cut of the crystal, so that change includes rearranging the film from one cut to the other. The bare film that its change counts from is only metastable, 0.34 J/m² over one that has left the phase, in r²SCAN+rVV10.", "r²SCAN+rVV10": 93.0}]}]}